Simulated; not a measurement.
{"material": "amorphous Nb₀.₇Si₀.₃O₁.₄₃N₀.₆₁ on InP", "family": "amorphous insulators on silicon, germanium and other cubic channels", "design": {"channel": "InP", "host": "Nb", "guest": "Si", "share": 0.3, "nitrogen": 0.3}, "what": "one periodic stack of amorphous Nb₀.₇Si₀.₃O₁.₄₃N₀.₆₁ and InP(001), with two interfaces", "formula": "In48Nb35N33O80P40Si15", "method": "A stack is periodic, with two abrupt interfaces on InP(001), and has no native oxide, interlayer, hydrogen or fixed charge. Both of the channel's faces end in In. The insulator has just enough extra anions to take the electrons of the faces' cut bonds. The insulator was melted and quenched between the faces by the learned potential PET-MAD, with every mass set to 25 u, under restraints that keep the channel whole, its back bonds free of anions, the anions apart and the film unpolarised. Then r²SCAN relaxed it for up to about eight steps at one k-point, with the channel's inner planes held, and lined up the two sides by the potentials at their atoms. The insulator's edges are medians over 6 cells of the glass alone, which PET-MAD quenched and r²SCAN relaxed. They are from PBE0 with 1/ε∞ of exact exchange, in one snapshot of PET-MAD's zero-point and 300 K vibrations. The channel's edges are HSE06's at r²SCAN's lattice, with the valence edge raised as spin–orbit coupling raises r²SCAN's. The code is our DFT code, but for the channel's lattice and spin–orbit shift and the glass's ε∞, which are VASP's.", "check_against_measurements": {"summary": "This method failed its check, against internal photoemission from one group on 12 channels and photoemission from seven groups on silicon. Between channels, a change in the insulator's conduction edge over the channel's valence edge was 0.68 eV off (root mean square), where 0.5 was allowed and predicting no change gives 0.70. A change of insulator was 0.69 eV off for electrons, against 0.64, and 0.87 for holes, against 0.92. Without silica, both were about twice as far off as predicting no change. Against internal photoemission, the conduction edges of insulators other than silica lay 0.5 eV too low on silicon, on average, and 0.5 eV too high on germanium. Barriers for holes were 0.7 eV too high on average, and Al₂O₃'s and HfO₂'s on silicon 0.9 to 2.3 eV too high. Nine of the alloy channels weren't compared, SiGe among them. The channel's gap, which the barrier for electrons subtracts, is unchecked, as are the density, the permittivity and the bonds.", "properties": {}}, "caveats": ["The potential feels no long-range field, and it sets where the ions near the interface end up, and so the interface's dipole. Melting eight pairs again in r²SCAN moved their mean barriers by up to 0.7 eV, and the standard errors leave that out.", "A stack has a gap if r²SCAN gives it over 0.3 eV at its one k-point. The others are averaged in, and the mean is unsound if they are the majority.", "By our own rule, a cell is partly crystallised if its cations' strongest Bragg peak is over half a perfect crystal's. Glassy ones have 0.15 to 0.4 of it, and some lie between.", "The hybrid's gaps of these glasses can miss those of real films by about 2 eV either way. Silica's is 9.9 eV against a measured 8.9 (Afanas'ev and Stesmans, 2000)."], "this_stack": {"electron_barrier_ev": 1.231, "hole_barrier_ev": 1.562, "r2scan_gap_at_one_k_point_ev": 1.496}, "mean_of_all_stacks": {"electron_barrier_ev": 1.338, "hole_barrier_ev": 1.461, "percent_with_a_gap": 100.0}, "partly_crystallised": false, "strongest_bragg_peak_of_the_cations": 0.172, "mean_atom_of_the_channel_faces": {"bonds_to_insulator_anions": 2.25, "bonds_to_insulator_cations": 0.125, "bonds_along_the_face": 0.0, "share_with_under_four_bonds": 0.0}, "largest_force_left_ev_angstrom": 0.094, "quench_ps": 13.8, "structure_from_learned_potential": {"lattice_angstrom": [[11.81, 0.0, 0.0], [0.0, 11.81, 0.0], [0.0, 0.0, 35.827]], "sites_fractional": [["In", 0.9719, 0.9542, 0.4104], ["In", 0.2588, 0.2723, 0.4079], ["In", 0.0123, 0.5086, 0.4032], ["In", 0.2618, 0.6997, 0.4235], ["In", 0.5159, 0.0054, 0.4171], ["In", 0.7817, 0.2644, 0.4074], ["In", 0.5146, 0.4858, 0.4217], ["In", 0.73, 0.7468, 0.4096], ["P", 0.126, 0.3739, 0.3638], ["P", 0.3721, 0.119, 0.3749], ["P", 0.1371, 0.853, 0.3781], ["P", 0.3907, 0.6127, 0.3738], ["P", 0.6273, 0.3694, 0.3726], ["P", 0.8872, 0.1156, 0.3692], ["P", 0.6201, 0.8849, 0.3692], ["P", 0.8665, 0.6245, 0.3699], ["In", 0.9992, 0.2453, 0.327], ["In", 0.2437, 0.9926, 0.3326], ["In", 0.0029, 0.7502, 0.331], ["In", 0.258, 0.5072, 0.3291], ["In", 0.4968, 0.2453, 0.3307], ["In", 0.7515, 0.0025, 0.3285], ["In", 0.4967, 0.7492, 0.3306], ["In", 0.7462, 0.4964, 0.329], ["P", 0.125, 0.125, 0.2884], ["P", 0.375, 0.375, 0.2884], ["P", 0.125, 0.625, 0.2884], ["P", 0.375, 0.875, 0.2884], ["P", 0.625, 0.125, 0.2884], ["P", 0.875, 0.375, 0.2884], ["P", 0.625, 0.625, 0.2884], ["P", 0.875, 0.875, 0.2884], ["In", 0.0, 0.0, 0.2472], ["In", 0.25, 0.25, 0.2472], ["In", 0.0, 0.5, 0.2472], ["In", 0.25, 0.75, 0.2472], ["In", 0.5, 0.0, 0.2472], ["In", 0.75, 0.25, 0.2472], ["In", 0.5, 0.5, 0.2472], ["In", 0.75, 0.75, 0.2472], ["P", 0.125, 0.375, 0.206], ["P", 0.375, 0.125, 0.206], ["P", 0.125, 0.875, 0.206], ["P", 0.375, 0.625, 0.206], ["P", 0.625, 0.375, 0.206], ["P", 0.875, 0.125, 0.206], ["P", 0.625, 0.875, 0.206], ["P", 0.875, 0.625, 0.206], ["In", 0.0, 0.25, 0.1648], ["In", 0.25, 0.0, 0.1648], ["In", 0.0, 0.75, 0.1648], ["In", 0.25, 0.5, 0.1648], ["In", 0.5, 0.25, 0.1648], ["In", 0.75, 0.0, 0.1648], ["In", 0.5, 0.75, 0.1648], ["In", 0.75, 0.5, 0.1648], ["P", 0.125, 0.125, 0.1236], ["P", 0.375, 0.375, 0.1236], ["P", 0.125, 0.625, 0.1236], ["P", 0.375, 0.875, 0.1236], ["P", 0.625, 0.125, 0.1236], ["P", 0.875, 0.375, 0.1236], ["P", 0.625, 0.625, 0.1236], ["P", 0.875, 0.875, 0.1236], ["In", 0.9873, 0.0123, 0.0812], ["In", 0.2473, 0.2513, 0.082], ["In", 0.9972, 0.5033, 0.0826], ["In", 0.2486, 0.7513, 0.0838], ["In", 0.493, 0.0071, 0.084], ["In", 0.7516, 0.2503, 0.08], ["In", 0.5016, 0.5033, 0.0812], ["In", 0.7462, 0.7542, 0.0825], ["P", 0.1225, 0.3788, 0.0413], ["P", 0.3672, 0.1221, 0.0393], ["P", 0.1135, 0.8734, 0.0454], ["P", 0.3836, 0.6424, 0.0427], ["P", 0.6296, 0.383, 0.0389], ["P", 0.8627, 0.1234, 0.0347], ["P", 0.6198, 0.8867, 0.0437], ["P", 0.8718, 0.6309, 0.0411], ["In", 0.985, 0.2684, 0.9996], ["In", 0.236, 0.9846, 0.0029], ["In", 0.0081, 0.7423, 0.0012], ["In", 0.255, 0.5133, 0.0079], ["In", 0.5031, 0.2451, 0.0007], ["In", 0.6896, 0.008, 0.9903], ["In", 0.4792, 0.7993, 0.9991], ["In", 0.7624, 0.5028, 0.9968], ["O", 0.3013, 0.504, 0.6211], ["O", 0.2259, 0.9128, 0.8445], ["N", 0.6905, 0.9312, 0.5969], ["O", 0.8013, 0.4606, 0.8737], ["O", 0.443, 0.4925, 0.5631], ["O", 0.6003, 0.5999, 0.5113], ["O", 0.3742, 0.5379, 0.8208], ["Nb", 0.1836, 0.6056, 0.5952], ["O", 0.7849, 0.6485, 0.5709], ["O", 0.8954, 0.405, 0.971], ["N", 0.1356, 0.3015, 0.4597], ["Nb", 0.4442, 0.8405, 0.7732], ["N", 0.3833, 0.9228, 0.9017], ["O", 0.951, 0.2297, 0.5015], ["N", 0.2738, 0.6565, 0.5579], ["N", 0.2913, 0.3206, 0.9157], ["N", 0.863, 0.9504, 0.5062], ["O", 0.7903, 0.0581, 0.8276], ["Nb", 0.7079, 0.5173, 0.7438], ["O", 0.3464, 0.9469, 0.7496], ["N", 0.8152, 0.252, 0.9172], ["Nb", 0.5751, 0.8275, 0.6109], ["O", 0.6101, 0.3965, 0.4629], ["O", 0.585, 0.6973, 0.9681], ["O", 0.8184, 0.2886, 0.8193], ["O", 0.4281, 0.6766, 0.655], ["N", 0.6429, 0.1696, 0.971], ["Nb", 0.6495, 0.2196, 0.9207], ["O", 0.5349, 0.9462, 0.96], ["N", 0.5263, 0.4364, 0.6349], ["Nb", 0.6983, 0.7217, 0.9352], ["O", 0.9579, 0.1548, 0.8558], ["N", 0.7996, 0.4628, 0.5066], ["O", 0.7435, 0.6429, 0.7737], ["O", 0.2658, 0.4562, 0.761], ["O", 0.155, 0.0338, 0.7247], ["O", 0.7138, 0.7675, 0.4904], ["O", 0.5734, 0.0827, 0.9021], ["O", 0.5919, 0.6495, 0.4368], ["Nb", 0.9918, 0.1813, 0.6551], ["Nb", 0.4341, 0.1503, 0.5013], ["Si", 0.6695, 0.7529, 0.7874], ["Si", 0.8754, 0.1662, 0.82], ["O", 0.1091, 0.4354, 0.6041], ["N", 0.8578, 0.845, 0.4365], ["O", 0.3255, 0.8403, 0.9746], ["O", 0.6054, 0.524, 0.8396], ["Nb", 0.659, 0.3687, 0.6145], ["O", 0.9926, 0.1686, 0.7066], ["Nb", 0.7038, 0.3911, 0.8369], ["Si", 0.2766, 0.876, 0.9326], ["Nb", 0.55, 0.7262, 0.7027], ["N", 0.3638, 0.7298, 0.857], ["O", 0.6057, 0.8229, 0.6624], ["Nb", 0.6307, 0.3574, 0.5123], ["Nb", 0.9302, 0.3958, 0.4867], ["O", 0.2116, 0.3678, 0.8271], ["O", 0.5543, 0.7248, 0.8112], ["O", 0.9853, 0.8219, 0.9512], ["O", 0.9157, 0.0287, 0.9245], ["O", 0.2373, 0.5725, 0.6989], ["N", 0.1559, 0.1752, 0.8846], ["N", 0.8644, 0.0961, 0.563], ["O", 0.5133, 0.8108, 0.5294], ["O", 0.191, 0.513, 0.8887], ["N", 0.6908, 0.2087, 0.5159], ["N", 0.1945, 0.9885, 0.9448], ["Nb", 0.5112, 0.6304, 0.8612], ["O", 0.4575, 0.5355, 0.8991], ["O", 0.2765, 0.4368, 0.5174], ["O", 0.1497, 0.8707, 0.775], ["O", 0.2742, 0.1351, 0.4885], ["N", 0.4697, 0.3058, 0.5215], ["Nb", 0.9011, 0.4753, 0.6634], ["Nb", 0.1882, 0.421, 0.7143], ["N", 0.9446, 0.616, 0.6384], ["Nb", 0.8153, 0.1271, 0.5002], ["O", 0.6725, 0.4107, 0.7801], ["N", 0.5982, 0.8135, 0.7492], ["O", 0.2048, 0.8279, 0.7041], ["O", 0.0643, 0.0593, 0.4498], ["O", 0.3328, 0.7331, 0.7837], ["O", 0.0056, 0.915, 0.8287], ["O", 0.3902, 0.1192, 0.9435], ["N", 0.0151, 0.3589, 0.8973], ["N", 0.7659, 0.8271, 0.8119], ["O", 0.4064, 0.7576, 0.7196], ["N", 0.9376, 0.3182, 0.647], ["O", 0.136, 0.1995, 0.6277], ["Si", 0.8895, 0.8967, 0.9319], ["N", 0.5103, 0.1232, 0.4596], ["Si", 0.4218, 0.899, 0.5464], ["Nb", 0.8493, 0.913, 0.8414], ["Nb", 0.7534, 0.6197, 0.5198], ["O", 0.1413, 0.0758, 0.7983], ["O", 0.8402, 0.8443, 0.8918], ["Nb", 0.209, 0.4442, 0.4682], ["O", 0.4367, 0.8877, 0.5923], ["O", 0.1829, 0.5965, 0.8138], ["O", 0.1379, 0.7241, 0.5017], ["O", 0.7713, 0.8727, 0.9571], ["O", 0.5735, 0.6745, 0.5983], ["N", 0.0367, 0.6303, 0.563], ["Nb", 0.4013, 0.4191, 0.9336], ["Si", 0.3558, 0.8765, 0.8567], ["O", 0.7938, 0.1411, 0.4501], ["O", 0.6625, 0.4094, 0.5642], ["O", 0.9984, 0.5781, 0.9181], ["N", 0.7624, 0.4564, 0.6385], ["Nb", 0.1155, 0.1501, 0.4856], ["O", 0.1509, 0.2814, 0.7464], ["Si", 0.4727, 0.0191, 0.9265], ["N", 0.1559, 0.5594, 0.4347], ["O", 0.3494, 0.4026, 0.4397], ["Nb", 0.9599, 0.1861, 0.9087], ["O", 0.6154, 0.7161, 0.8889], ["O", 0.3125, 0.3117, 0.5781], ["Si", 0.303, 0.6622, 0.8211], ["O", 0.4354, 0.9175, 0.821], ["O", 0.5496, 0.3435, 0.932], ["Si", 0.2142, 0.9174, 0.7378], ["N", 0.1916, 0.7184, 0.6327], ["O", 0.2933, 0.5433, 0.9507], ["Si", 0.3742, 0.3882, 0.5449], ["Nb", 0.1572, 0.6145, 0.9266], ["Nb", 0.4581, 0.5554, 0.6122], ["O", 0.8994, 0.3888, 0.4338], ["N", 0.5943, 0.5777, 0.713], ["Nb", 0.2746, 0.7071, 0.6764], ["Nb", 0.0786, 0.1482, 0.7535], ["Nb", 0.7643, 0.071, 0.605], ["N", 0.0432, 0.5025, 0.4977], ["N", 0.7749, 0.5897, 0.9434], ["O", 0.6252, 0.2912, 0.8632], ["O", 0.3953, 0.385, 0.9862], ["N", 0.3564, 0.6948, 0.479], ["O", 0.2529, 0.3449, 0.6734], ["Si", 0.8422, 0.8215, 0.4822], ["O", 0.5104, 0.8644, 0.4528], ["N", 0.0743, 0.2005, 0.954], ["Nb", 0.958, 0.9741, 0.5492], ["O", 0.8771, 0.0659, 0.6417], ["O", 0.4498, 0.0295, 0.5366], ["O", 0.8304, 0.4849, 0.7129], ["Nb", 0.9242, 0.6935, 0.5942], ["O", 0.2983, 0.8635, 0.5298], ["Nb", 0.2152, 0.15, 0.9322], ["Nb", 0.1703, 0.3406, 0.8784], ["Nb", 0.2155, 0.3397, 0.62], ["O", 0.2087, 0.764, 0.9164], ["Si", 0.0318, 0.6418, 0.5143], ["Si", 0.2545, 0.4771, 0.8046], ["Si", 0.1323, 0.9456, 0.813], ["Nb", 0.5194, 0.7342, 0.48], ["O", 0.1213, 0.6208, 0.9806], ["O", 0.0455, 0.4489, 0.7007], ["O", 0.956, 0.8587, 0.586], ["N", 0.906, 0.7037, 0.5028], ["O", 0.6768, 0.2011, 0.6162], ["O", 0.0841, 0.0585, 0.5308], ["Nb", 0.8966, 0.4516, 0.9171], ["O", 0.9381, 0.1515, 0.7802], ["Si", 0.2704, 0.731, 0.5171]]}, "structure_after_r2scan": {"lattice_angstrom": [[11.81, 0.0, 0.0], [0.0, 11.81, 0.0], [0.0, 0.0, 35.827]], "sites_fractional": [["In", 0.9706, 0.9571, 0.4106], ["In", 0.258, 0.2732, 0.4091], ["In", 0.0121, 0.5073, 0.4025], ["In", 0.2589, 0.7012, 0.4233], ["In", 0.5121, 0.0072, 0.4162], ["In", 0.7812, 0.2651, 0.4078], ["In", 0.5117, 0.4837, 0.4209], ["In", 0.7286, 0.7475, 0.4106], ["P", 0.1266, 0.3718, 0.3638], ["P", 0.3685, 0.12, 0.3747], ["P", 0.1358, 0.854, 0.3783], ["P", 0.3896, 0.6134, 0.3739], ["P", 0.627, 0.3683, 0.3723], ["P", 0.8859, 0.1166, 0.3691], ["P", 0.6206, 0.8852, 0.3694], ["P", 0.8646, 0.6247, 0.3703], ["In", 0.9987, 0.2448, 0.3269], ["In", 0.2422, 0.9918, 0.3325], ["In", 0.002, 0.7497, 0.3314], ["In", 0.2576, 0.5069, 0.3294], ["In", 0.4962, 0.2447, 0.3307], ["In", 0.7513, 0.0022, 0.3286], ["In", 0.4971, 0.7493, 0.3309], ["In", 0.746, 0.4959, 0.3291], ["P", 0.125, 0.125, 0.2884], ["P", 0.375, 0.375, 0.2884], ["P", 0.125, 0.625, 0.2884], ["P", 0.375, 0.875, 0.2884], ["P", 0.625, 0.125, 0.2884], ["P", 0.875, 0.375, 0.2884], ["P", 0.625, 0.625, 0.2884], ["P", 0.875, 0.875, 0.2884], ["In", 0.0, 0.0, 0.2472], ["In", 0.25, 0.25, 0.2472], ["In", 0.0, 0.5, 0.2472], ["In", 0.25, 0.75, 0.2472], ["In", 0.5, 0.0, 0.2472], ["In", 0.75, 0.25, 0.2472], ["In", 0.5, 0.5, 0.2472], ["In", 0.75, 0.75, 0.2472], ["P", 0.125, 0.375, 0.206], ["P", 0.375, 0.125, 0.206], ["P", 0.125, 0.875, 0.206], ["P", 0.375, 0.625, 0.206], ["P", 0.625, 0.375, 0.206], ["P", 0.875, 0.125, 0.206], ["P", 0.625, 0.875, 0.206], ["P", 0.875, 0.625, 0.206], ["In", 0.0, 0.25, 0.1648], ["In", 0.25, 0.0, 0.1648], ["In", 0.0, 0.75, 0.1648], ["In", 0.25, 0.5, 0.1648], ["In", 0.5, 0.25, 0.1648], ["In", 0.75, 0.0, 0.1648], ["In", 0.5, 0.75, 0.1648], ["In", 0.75, 0.5, 0.1648], ["P", 0.125, 0.125, 0.1236], ["P", 0.375, 0.375, 0.1236], ["P", 0.125, 0.625, 0.1236], ["P", 0.375, 0.875, 0.1236], ["P", 0.625, 0.125, 0.1236], ["P", 0.875, 0.375, 0.1236], ["P", 0.625, 0.625, 0.1236], ["P", 0.875, 0.875, 0.1236], ["In", 0.9878, 0.0112, 0.0813], ["In", 0.2478, 0.2508, 0.0821], ["In", 0.998, 0.5027, 0.0827], ["In", 0.2485, 0.7512, 0.0836], ["In", 0.4939, 0.0063, 0.0835], ["In", 0.7507, 0.2494, 0.0798], ["In", 0.5015, 0.5027, 0.081], ["In", 0.7467, 0.7533, 0.0826], ["P", 0.1225, 0.3776, 0.0414], ["P", 0.3643, 0.1189, 0.0391], ["P", 0.1121, 0.8722, 0.0449], ["P", 0.3828, 0.6418, 0.0424], ["P", 0.6248, 0.3778, 0.0385], ["P", 0.8616, 0.1194, 0.0347], ["P", 0.6218, 0.8852, 0.0433], ["P", 0.871, 0.6287, 0.0412], ["In", 0.9854, 0.2638, 0.0004], ["In", 0.2336, 0.9831, 0.0017], ["In", 0.0064, 0.7409, 0.0007], ["In", 0.2543, 0.5117, 0.0076], ["In", 0.4981, 0.2389, 0.999], ["In", 0.693, 0.0048, 0.9893], ["In", 0.4768, 0.7995, 0.9996], ["In", 0.7622, 0.495, 0.9985], ["O", 0.3057, 0.5088, 0.6196], ["O", 0.2387, 0.9083, 0.8408], ["N", 0.6839, 0.9345, 0.6014], ["O", 0.7969, 0.4572, 0.8753], ["O", 0.4475, 0.4942, 0.5609], ["O", 0.6007, 0.6013, 0.5105], ["O", 0.3752, 0.5354, 0.8217], ["Nb", 0.1847, 0.6077, 0.5951], ["O", 0.7859, 0.6372, 0.5704], ["O", 0.8948, 0.3988, 0.9725], ["N", 0.1309, 0.3043, 0.4607], ["Nb", 0.4647, 0.8393, 0.7763], ["N", 0.3835, 0.9214, 0.9021], ["O", 0.9491, 0.2311, 0.5022], ["N", 0.2756, 0.6595, 0.558], ["N", 0.2889, 0.3155, 0.914], ["N", 0.8596, 0.9501, 0.5058], ["O", 0.8061, 0.053, 0.8116], ["Nb", 0.7125, 0.5064, 0.7468], ["O", 0.3889, 0.9517, 0.7488], ["N", 0.8151, 0.2522, 0.9178], ["Nb", 0.5704, 0.8252, 0.6143], ["O", 0.6111, 0.3945, 0.4615], ["O", 0.5832, 0.6864, 0.9724], ["O", 0.8266, 0.2842, 0.8239], ["O", 0.4296, 0.6983, 0.6464], ["N", 0.6429, 0.1668, 0.9715], ["Nb", 0.6495, 0.2165, 0.9214], ["O", 0.5344, 0.9417, 0.9605], ["N", 0.5358, 0.4516, 0.6334], ["Nb", 0.6945, 0.7119, 0.9392], ["O", 0.9405, 0.1208, 0.8587], ["N", 0.7996, 0.4628, 0.5046], ["O", 0.7524, 0.6267, 0.7782], ["O", 0.2665, 0.4685, 0.7613], ["O", 0.2142, 0.0694, 0.7251], ["O", 0.7147, 0.7646, 0.4879], ["O", 0.5742, 0.0781, 0.903], ["O", 0.5882, 0.6481, 0.4358], ["Nb", 0.0058, 0.1742, 0.6586], ["Nb", 0.4324, 0.1503, 0.5008], ["Si", 0.6882, 0.7429, 0.7918], ["Si", 0.8862, 0.1639, 0.8186], ["O", 0.111, 0.4367, 0.6042], ["N", 0.8592, 0.8448, 0.4361], ["O", 0.3232, 0.8375, 0.9741], ["O", 0.6014, 0.5129, 0.8404], ["Nb", 0.6598, 0.3684, 0.6126], ["O", 0.01, 0.1324, 0.709], ["Nb", 0.704, 0.3821, 0.8383], ["Si", 0.2741, 0.8737, 0.9322], ["Nb", 0.5718, 0.7268, 0.7078], ["N", 0.372, 0.7271, 0.8583], ["O", 0.6164, 0.8154, 0.665], ["Nb", 0.6278, 0.3542, 0.5109], ["Nb", 0.9315, 0.3946, 0.4861], ["O", 0.2036, 0.3717, 0.8257], ["O", 0.5706, 0.7212, 0.815], ["O", 0.9845, 0.8187, 0.9503], ["O", 0.9127, 0.0363, 0.9341], ["O", 0.258, 0.5907, 0.6978], ["N", 0.1445, 0.1735, 0.8842], ["N", 0.8595, 0.0932, 0.5633], ["O", 0.5132, 0.8121, 0.5275], ["O", 0.1857, 0.508, 0.889], ["N", 0.688, 0.2054, 0.5155], ["N", 0.1932, 0.9877, 0.9437], ["Nb", 0.5175, 0.6253, 0.8628], ["O", 0.4579, 0.5329, 0.9009], ["O", 0.2758, 0.44, 0.5174], ["O", 0.1826, 0.8878, 0.7676], ["O", 0.2728, 0.1386, 0.4879], ["N", 0.4673, 0.3073, 0.5199], ["Nb", 0.9068, 0.4745, 0.6658], ["Nb", 0.1972, 0.4457, 0.713], ["N", 0.9434, 0.6159, 0.6384], ["Nb", 0.8143, 0.1254, 0.5006], ["O", 0.6749, 0.3957, 0.7816], ["N", 0.6198, 0.8066, 0.7535], ["O", 0.2464, 0.8648, 0.6967], ["O", 0.0644, 0.0617, 0.4499], ["O", 0.3497, 0.7343, 0.7851], ["O", 0.0259, 0.9123, 0.8186], ["O", 0.3904, 0.1168, 0.9443], ["N", 0.0112, 0.3547, 0.8969], ["N", 0.7875, 0.8181, 0.8138], ["O", 0.4267, 0.7525, 0.7201], ["N", 0.9607, 0.3168, 0.6584], ["O", 0.1416, 0.1995, 0.6278], ["Si", 0.8933, 0.9003, 0.9314], ["N", 0.5079, 0.1254, 0.4589], ["Si", 0.4235, 0.8993, 0.5461], ["Nb", 0.8735, 0.9222, 0.8357], ["Nb", 0.7535, 0.6177, 0.5189], ["O", 0.1651, 0.0832, 0.7977], ["O", 0.8697, 0.874, 0.8874], ["Nb", 0.2048, 0.4465, 0.4687], ["O", 0.4366, 0.8877, 0.5917], ["O", 0.1877, 0.605, 0.8146], ["O", 0.1382, 0.7241, 0.502], ["O", 0.7704, 0.8659, 0.953], ["O", 0.5795, 0.6812, 0.5947], ["N", 0.0391, 0.6285, 0.5631], ["Nb", 0.3977, 0.415, 0.9333], ["Si", 0.3647, 0.8736, 0.8572], ["O", 0.7979, 0.1433, 0.4505], ["O", 0.665, 0.4064, 0.5621], ["O", 0.9965, 0.5707, 0.9195], ["N", 0.7805, 0.4337, 0.636], ["Nb", 0.1126, 0.1507, 0.4865], ["O", 0.1526, 0.2994, 0.7412], ["Si", 0.4727, 0.0164, 0.9273], ["N", 0.1548, 0.56, 0.4342], ["O", 0.3472, 0.4028, 0.4398], ["Nb", 0.9599, 0.18, 0.9098], ["O", 0.6202, 0.7095, 0.8916], ["O", 0.3151, 0.3154, 0.5779], ["Si", 0.3113, 0.6634, 0.8218], ["O", 0.4527, 0.9139, 0.8237], ["O", 0.5467, 0.3375, 0.9325], ["Si", 0.2568, 0.9433, 0.7337], ["N", 0.1882, 0.7231, 0.6325], ["O", 0.2866, 0.5362, 0.9501], ["Si", 0.3746, 0.3904, 0.5441], ["Nb", 0.1522, 0.6129, 0.9269], ["Nb", 0.4605, 0.5638, 0.609], ["O", 0.8999, 0.3881, 0.4334], ["N", 0.6027, 0.5718, 0.7165], ["Nb", 0.2871, 0.7256, 0.6723], ["Nb", 0.1033, 0.1599, 0.7528], ["Nb", 0.7618, 0.0736, 0.6068], ["N", 0.0427, 0.5038, 0.4973], ["N", 0.7738, 0.5805, 0.945], ["O", 0.6235, 0.2814, 0.8634], ["O", 0.3919, 0.3818, 0.9857], ["N", 0.3545, 0.6972, 0.4784], ["O", 0.2546, 0.3589, 0.6725], ["Si", 0.8431, 0.8211, 0.4818], ["O", 0.5105, 0.8642, 0.4512], ["N", 0.0775, 0.2001, 0.9549], ["Nb", 0.9524, 0.9718, 0.5496], ["O", 0.8796, 0.0774, 0.642], ["O", 0.4508, 0.03, 0.5359], ["O", 0.8322, 0.479, 0.7134], ["Nb", 0.9223, 0.689, 0.5936], ["O", 0.2991, 0.8651, 0.5295], ["Nb", 0.2139, 0.1506, 0.9309], ["Nb", 0.1648, 0.3401, 0.8774], ["Nb", 0.2182, 0.3418, 0.6202], ["O", 0.2068, 0.7622, 0.9155], ["Si", 0.032, 0.6423, 0.5148], ["Si", 0.253, 0.482, 0.8052], ["Si", 0.1542, 0.9498, 0.8075], ["Nb", 0.5183, 0.7349, 0.4786], ["O", 0.1217, 0.6208, 0.9807], ["O", 0.0555, 0.4831, 0.7015], ["O", 0.9482, 0.8551, 0.5858], ["N", 0.9061, 0.7053, 0.5035], ["O", 0.6685, 0.2013, 0.6148], ["O", 0.079, 0.0569, 0.5304], ["Nb", 0.8914, 0.4439, 0.9184], ["O", 0.9719, 0.1795, 0.7839], ["Si", 0.2708, 0.7329, 0.517]]}, "definitions": "The barrier for holes is the channel's valence edge less the insulator's, and that for electrons is the insulator's conduction edge less the channel's. By our own rule, the glass's valence edge passes over one filled level for every 20 anions, which in oxides usually puts it 0.2 to 0.7 eV under the highest, and with nitrogen can put it further. Its conduction edge passes over up to as many empty levels that are spread over fewer than ten atoms.", "run_times": ["r²SCAN and HSE06 on the channel's crystal in our DFT code (8 atoms): 28 s on 16 vCPUs (AMD EPYC).", "melt, quench and vibrations of the glass with PET-MAD, 6 runs (104 atoms): 1,892 to 3,090 s each on 4 vCPUs (AMD EPYC).", "r²SCAN relaxation of the glass in our DFT code, 6 runs (104 atoms): 329 to 1,751 s each on 16 vCPUs (AMD EPYC, Intel Xeon).", "levels of the glass in our DFT code, once with HSE06 and twice with dielectric-dependent PBE0, 6 runs (104 atoms): 271 to 624 s each on 16 vCPUs (Intel Xeon).", "melt and quench of the insulator on the channel with PET-MAD, 10 runs (251 atoms): 1,198 to 1,576 s each on 16 vCPUs (AMD EPYC).", "r²SCAN relaxation of the stack in our DFT code, 10 runs (251 atoms): 214 to 502 s each on 16 vCPUs (AMD EPYC, Intel Xeon)."]}